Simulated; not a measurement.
{"formula": "La2CuPtO6", "space_group": "C2/m", "property": "lattice thermal conductivity", "of": {"temperature_K": 300}, "method": {"name": "harmonic phonons by finite displacements in r²SCAN", "program": "Our DFT code for the forces and phonopy 4.13 for the interpolation, with our own scripts for the force constants and sums", "known_error": "In our tests of r²SCAN, 11 of 136 crystals with a measured structure had an imaginary mode, and in 7 crystals whose lowest mode was at 20i to 73i cm⁻¹, VASP's lay within 9 cm⁻¹ of it."}, "notes": ["Wavevectors q are in the reciprocal axes of the conventional cell.", "The values leave out spin–orbit coupling.", "The remaining notes are on the crystal's structure and ground state.", "r²SCAN binds monovalent Cu in oxides too weakly against divalent Cu and the metal, by about 0.1 eV for each Cu atom in our test against measurement. So it makes Cu₂O unstable against CuO and Cu, though the real one is stable.", "r²SCAN can choose the wrong magnetic order, or give one to a crystal that really has none."], "caution": "Some of these results are doubtful; see the notes after them.", "structure": {"cell": {"a": 9.973, "b": 5.401, "c": 5.534, "beta": 122.23}, "sites": [["La", "4i", 0.2525, 0, 0.7655], ["Cu", "2a", 0, 0, 0], ["Pt", "2d", 0, 0.5, 0.5], ["O", "4i", 0.2644, 0, 0.3511], ["O", "8j", 0.0581, 0.2491, 0.813]], "relaxed_in": "r²SCAN", "starting_structure": "a calculated one from the Alexandria database"}, "values": {"conductivity_W_per_m_K": null}, "ground_state": {"method": "r²SCAN", "program": "our DFT code", "energy_above_hull_meV_per_atom": 15, "magnetic_order": "antiferromagnetic"}, "notes_on_the_results": {"notes": ["No conductivity was calculated, since the Boltzmann equation needs every phonon to be real.", "There are imaginary modes at 1 of the 6 wavevectors that were calculated. The lowest calculated mode is 61i cm⁻¹ at the zone-boundary point q = (1, 0, 0). It has 60% of its kinetic energy on La and 40% on O, and moves the atoms mostly along b. O moves furthest. So the crystal would distort at 0 K, unless zero-point motion prevents it. Heat can make such a structure stable, which harmonic phonons can't show.", "The remaining notes are on the crystal's structure and ground state.", "The crystal lies 15 meV per atom above another structure of this formula, one built by analogy with a form of La₂CuSnO₆, in space group P2_1/m.", "Without a U, the gap in r²SCAN of a compound with moments on an open d shell can be several times too narrow."]}, "run_times": {"this_property": ["Our DFT code, r²SCAN single point, 85 runs (spin-polarised): from 36 s (20 atoms, 240 k-points) to 5.9 min (40 atoms, 120 k-points) on 16 vCPUs, summing to 3.3 h.", "Our DFT code, PBEsol+U single point, 4 runs (20 atoms, spin-polarised): from 16 s (24 k-points, light settings) to 37 s (50 k-points) on 4 vCPUs (Intel Xeon), summing to 90 s.", "Our DFT code, PBEsol+U single point, 2 runs (20 atoms, 192 k-points, spin-polarised): 11 to 31 s each on 16 vCPUs.", "Our DFT code, PBEsol+U search for the lowest filling of the orbitals, 2 runs (20 atoms, 15 k-points, spin-polarised, light settings): 12 to 43 s each on 4 vCPUs (Intel Xeon).", "Our DFT code, PBEsol+U relaxation (20 atoms, 81 k-points, spin-polarised, 6 steps): 20 s on 16 vCPUs (AMD EPYC).", "Our DFT code, PBEsol+U single point with band energies, 2 runs (20 atoms, 192 k-points, spin-polarised): 25 s (bands at 162 k-points) and 30 s (bands at 52 k-points) on 16 vCPUs.", "Our DFT code, PBEsol+U DFPT permittivity and Born charges with their ground state (20 atoms, 108 k-points, further k-points of its own for the field's response, spin-polarised): 70 s on 16 vCPUs (AMD EPYC).", "phonopy, phonon spectrum and thermal properties from given force constants (10 atoms): 4 s on 4 vCPUs (Intel Xeon).", "phonopy, phonon density of states from given force constants (10 atoms): 3 s on 4 vCPUs (AMD EPYC).", "Together these used 54 vCPU-hours."]}}